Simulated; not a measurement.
{"property": "adsorption energy", "adsorbate": "Hf(NEtMe)4", "adsorbate_name": "tetrakis(ethylmethylamido)hafnium", "adsorbate_formula": "C12H32HfN4", "surface": "amorphous SiO₂ with 4.1 OH per nm²", "series": ["Adsorption of compounds of Hf on amorphous SiO₂ with 4.1 OH per nm², changing the ligands", "Adsorption of Hf(NEtMe)4 on hydroxylated amorphous oxides, changing the oxide", "Adsorption of Hf(NEtMe)4 on hydroxylated SiO₂, changing its form and face", "Adsorption of Hf(NEtMe)4 on the metals, nitrides and oxides that meet in selective deposition, changing the surface", "Adsorption of Hf(NEtMe)4 on amorphous SiO₂, changing how the surface is ended"], "definition": "The energy of the slab with one adsorbate, less those of the relaxed clean slab and the free adsorbate, so that a negative one means binding. It has no zero-point, thermal or spin–orbit term.", "method": "Plane-wave PAW DFT, with a dipole correction and Gaussian smearing of 0.01 eV, extrapolated to none. r²SCAN+rVV10 relaxed the slabs at a cutoff of 570 eV with the Γ point. rev-vdW-DF2, RPBE-D3, HSE06-D3 and ωB97M-V are self-consistent single points on those structures, at 510 eV (570 for ωB97M-V). D3 is the dftd3 library's, with zero damping for RPBE and Becke–Johnson damping for HSE06. The free adsorbate is in a box, at Γ, relaxed from a conformer that the learned potential OrbMol chose. The DFT code's cutoffs are the middle of a smooth edge, and its single points have its search for lower electronic states. The slab's runs have no spin, and that with the adsorbate was tested for a magnetic state.", "slab": "The slab was cut from a glass that the learned potential PET-MAD-S 1.6 quenched from the melt, and that r²SCAN+rVV10 relaxed to zero stress. Its lower part is held, and the cut bonds there are capped with H or OH. That potential chose which silanols to condense, and annealed the top, and r²SCAN+rVV10 then chose among several forms. Its cell has 60 O, 29 Si and 12 H, and one adsorbate on one side, which is 0.69 per nm².", "search": "The learned potential PET-MAD with D3 and another learned potential proposed poses from 240 starts and 48 further moves. DFT took a few steps in 13 trials, and went on to relax 6. The search was for the whole molecule, and didn't look for its reactions, whose products may lie much lower. Starts were put in contact, so a barrier may lie between the gas and a structure here.", "known_errors": "Against 14 measured energies of small molecules on hydroxylated silica, r²SCAN+rVV10 failed our check. It missed them by 0.51 eV on average (95% of their mean), mostly binding too strongly, and changes between like cases by 0.30 eV (326%). The other methods' errors in the energies were 83% in rev-vdW-DF2, 78% in RPBE-D3, 101% in HSE06-D3 and 93% in ωB97M-V. All but one of those cases set a powder against the best site of a small patch of glass, which has deep hollows and strained Si. They leave out additions across a Si–O bond, by a rule made after the first results. On quartz, the one crystal, r²SCAN+rVV10's error was 5%. None of those adsorbates had Hf. In 76 adsorptions of molecules on silicon and, less often, its oxide and nitride, mostly weak ones, the mean differences from our values corrected to CCSD(T) were 8% (0.05 eV) for r²SCAN+rVV10, 10% for rev-vdW-DF2, 12% for ωB97M-V, 15% for RPBE-D3 and 17% for HSE06-D3. In 70 random cases, two searches that were at least as thorough as this one differed by over 0.05 eV in five (by up to 1.2 eV, or about 50%), and in a sixth only one of them found a minimum with the molecule whole. So a lower structure is missed in a few per cent or more. In 25 cases, 1.3 to 2 times the area moved the energy by 0.02 eV on average (1%), and 0.19 at most. In 27 cases on nine crystalline faces, a slab half as thick again moved it by 0.01 eV on average (1%) and 0.08 at most, but on rutile TiO₂(110) the thickness moved it by up to 0.3 eV (12%). ", "notes": ["This is one patch of 1.5 nm² of one glass, whose sites differ from each other and from other patches'. It has strained small rings, and hollows about 5 Å deep.", "The energies here count from a higher, metastable form.", "Relaxed again without the slab, the molecule ended 0.01 eV below its first form in r²SCAN+rVV10, and the energies count from that lower one, which needn't be the lower in the other functionals."], "adsorption_energy_eV": {"r²SCAN+rVV10": -1.55, "rev-vdW-DF2": -1.31, "RPBE-D3": -1.22, "HSE06-D3": -1.56, "ωB97M-V": -1.72}, "agreement": "The 5 functionals agree on the sign. They span 0.50 eV, or 32% of r²SCAN+rVV10's value.", "lower_product_from_another_start": {"about": "So in r²SCAN+rVV10 the whole adsorbate is at best metastable. The barrier to this wasn't calculated and may be high, and other products may lie lower.", "binding": "It has become C12H33HfN4 (with H from the slab, bonded to the surface's O). Within the slab 2 O–H bonds opened and 1 O–H bond formed.", "energy_from_the_same_zero_eV": {"r²SCAN+rVV10": -2.69, "rev-vdW-DF2": -2.42, "RPBE-D3": -2.47, "HSE06-D3": -2.69, "ωB97M-V": -2.86}}, "log10_of_the_desorption_rate_per_s": {"about": "Only an estimate, which takes the binding energy for the barrier. Its prefactor of 1e16 per second is assumed, and could be off by two or three powers of ten. Each 0.1 eV of error in the energy is about another, and r²SCAN+rVV10 mostly binds too strongly, so the true rate is probably higher, and may lie outside the range. A reaction may come first.", "150 °C": {"r²SCAN+rVV10": -2, "range_over_the_functionals": [-4, 1]}, "300 °C": {"r²SCAN+rVV10": 2, "range_over_the_functionals": [1, 5]}}, "in_r²SCAN+rVV10": {"geometry": {"about": "A bond here is a distance within 0.4 Å of the sum of two covalent radii, or 0.3 Å with H.", "binding": "Its Hf is bonded to 1 O of the surface; 1 of its N is bonded to 1 Si of the surface.", "bonds_to_the_surface": {"adsorbate Hf (which had bonds to 4 N) to surface O (which had bonds to 2 Si)": {"ang": [2.25], "bond_index_ICOBI": [0.33]}, "adsorbate N (which had bonds to 2 C and 1 Hf) to surface Si (which had bonds to 4 O)": {"ang": [1.86], "bond_index_ICOBI": [0.61]}}, "height_of_its_lowest_C_over_the_outermost_O_ang": -0.74, "its_most_changed_bonds_free_and_adsorbed_ang": {"Hf–N": [[2.029, 2.293], [2.032, 2.055], [2.044, 2.029], [2.04, 2.032]], "C–N": [[1.445, 1.498], [1.453, 1.486], [1.449, 1.458], [1.452, 1.457]], "C–H": [[1.101, 1.089], [1.1, 1.089], [1.1, 1.091], [1.103, 1.094]]}, "angles_free_and_adsorbed_deg": {"at its bonded N": [[108.3, 112.1, 139.5], [105.2, 111.3, 112.2]]}, "largest_move_in_the_slab_but_for_H_ang": {"O": 1.07}, "shortest_distance_to_its_periodic_images_ang": 3.28}, "parts_of_the_energy_eV": {"straining_the_slab": 2.8, "straining_the_adsorbate": 1.25, "between_its_periodic_images_without_the_slab": -0.03, "joining_the_two_in_those_shapes": -5.57}, "rVV10's_term_within_the_whole_eV": -0.96, "bader_charges_e": {"net_on_the_adsorbate's_atoms": 0.07, "at_its_closest_bonds_before_and_after": {"adsorbate Hf (which had bonds to 4 N)": [2.4, 2.44], "surface O (which had bonds to 2 Si)": [-1.67, -1.64], "adsorbate N (which had bonds to 2 C and 1 Hf)": [-1.27, -1.44], "surface Si (which had bonds to 4 O)": [3.35, 3.31]}}, "dipole_of_the_free_adsorbate_debye": 0.26, "shift_of_the_vacuum_level_on_adsorption_eV": -0.63, "other_relaxed_structures": [{"binding": "No atom of it is within bonding distance of the surface. It accepts 2 hydrogen bonds.", "energy_from_the_same_zero_eV": -1.44}], "structure": {"about": "In Å, from the slab's nearest atom, with z along the outward normal.", "cell_ang": [[12.048, 0.0, 0.0], [-0.184, 12.041, 0.0], [0.0, 0.0, 35.0]], "adsorbate": ["Hf -0.21 -2.07 2.51", "C 0.68 -5.94 0.68", "C 0.53 -5.12 1.95", "N 0.76 -3.69 1.78", "C 2.09 -3.43 1.24", "H -0.02 -5.61 -0.09", "H 1.69 -5.87 0.26", "H 0.48 -7.00 0.88", "H 1.23 -5.51 2.71", "H -0.48 -5.27 2.36", "H 2.33 -2.37 1.31", "H 2.86 -3.97 1.81", "H 2.18 -3.70 0.19", "C -2.93 -4.82 3.56", "C -2.06 -3.68 4.08", "N -2.06 -2.50 3.22", "C -3.33 -1.81 3.24", "H -2.69 -5.02 2.52", "H -4.00 -4.57 3.61", "H -2.78 -5.72 4.16", "H -2.37 -3.41 5.10", "H -1.02 -4.04 4.18", "H -4.17 -2.48 3.01", "H -3.35 -1.01 2.50", "H -3.54 -1.36 4.22", "C 2.07 -3.57 5.49", "C 2.05 -2.29 4.65", "N 0.71 -1.82 4.34", "C 0.07 -1.17 5.47", "H 1.57 -4.37 4.95", "H 1.56 -3.43 6.45", "H 3.09 -3.88 5.70", "H 2.61 -1.50 5.18", "H 2.59 -2.48 3.72", "H -0.94 -0.84 5.21", "H 0.64 -0.29 5.81", "H -0.03 -1.84 6.34", "C -1.47 1.13 2.71", "C 0.04 1.09 2.58", "N 0.59 -0.05 1.77", "C 2.07 0.06 1.90", "H -1.74 2.02 3.27", "H -1.86 0.27 3.26", "H -1.97 1.17 1.74", "H 0.49 1.01 3.57", "H 0.40 2.02 2.13", "H 2.38 1.10 1.87", "H 2.57 -0.46 1.08", "H 2.37 -0.38 2.85"], "nearest_atoms_of_the_slab": ["Si 0.00 0.00 0.00", "H -2.39 -6.97 1.80", "O -1.21 -1.20 0.69", "H -1.88 -4.29 -0.12", "O 3.47 2.20 0.09", "O 1.02 1.31 -0.29", "O -5.07 -3.34 0.80", "H -4.17 -3.72 0.78", "O -2.03 -7.53 1.11", "O -2.44 -3.60 0.25", "O -3.64 -1.33 -0.16", "O -1.25 0.78 -0.83", "O 0.70 -6.49 -2.58", "O 0.75 -1.24 -0.85", "O 0.56 -3.77 -2.12", "O -2.40 -6.52 -1.34", "H -5.88 -4.70 1.32", "Si 2.27 1.96 -0.98", "Si 0.16 -5.03 -3.11", "Si -2.21 -2.05 -0.27", "O -6.06 -5.65 1.42", "O -2.82 2.92 -0.86", "Si -5.13 -2.00 -0.12", "O 2.08 -8.62 -1.59", "H 5.81 -0.09 0.31", "O 5.83 -1.03 0.54", "Si 0.08 -2.18 -2.01", "O 2.87 0.90 -2.04"]}}, "orbital_levels_from_the_vacuum_eV": {"about": "A thin slab's edges differ from a thick crystal's, and may be those of either face. An empty level within 1.2 eV of the vacuum is left out.", "r²SCAN+rVV10": {"clean_slab_over_the_whole_zone": {"highest_filled": -8.15, "lowest_empty": -1.94}, "free_adsorbate": {"highest_filled": -4.63}, "with_the_adsorbate_on_the_mesh": {"highest_filled": -4.64, "lowest_empty": -1.29, "shares_of_those_on_the_adsorbate": [0.99, 0.1]}}, "HSE06": {"clean_slab_over_the_whole_zone": {"highest_filled": -9.09, "lowest_empty": -1.75}, "free_adsorbate": {"highest_filled": -5.27}, "with_the_adsorbate_on_the_mesh": {"highest_filled": -5.25, "shares_of_those_on_the_adsorbate": [0.99]}}}, "runs_below": "They are those on the slab with its adsorbate, and any that ran out of memory. The references' had like inputs, and are left out with their warnings. The first steps were stopped after six on purpose, which the DFT code can call a failure.", "run_times": ["relaxations with a learned potential, and not DFT (150 atoms): 90 s on one shared H100.", "search for poses with the learned potential PET-MAD-S 1.6.0 and D3 (150 atoms): 3,112 s on 16 vCPUs (AMD EPYC).", "r²SCAN+rVV10 first steps from several poses in the DFT code, 4 runs (150 atoms): 238 to 616 s each on 8 vCPUs (AMD EPYC, Intel Xeon).", "r²SCAN+rVV10 relaxation, 6 runs (150 atoms): 128 to 481 s each on 8 vCPUs (AMD EPYC).", "run in the DFT code that needed more memory, 3 runs: 117 to 218 s each on 8 vCPUs (AMD EPYC, Intel Xeon).", "r²SCAN+rVV10 single point, 3 runs (150 atoms): 88 to 139 s each on 16 vCPUs (AMD EPYC).", "rev-vdW-DF2 and RPBE single points, 2 runs (150 atoms): 45 to 67 s each on 8 vCPUs (AMD EPYC).", "HSE06 single point, 2 runs (150 atoms): 19 to 20 s each on one H200.", "ωB97M-V single point, 2 runs (150 atoms): 29 to 32 s each on one H200."]}